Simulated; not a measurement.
{"formula": "NaLi3BaB6O12", "space_group": "R-3", "property": "surface energy and band edges", "of": {"face": "(0 0 0 1)", "termination": "Ba, with 3 O at 0.92 Å beneath it as cut"}, "method": {"name": "r²SCAN on a slab, with HSE06 for the band edges that are marked so", "program": "dft", "known_error": "In our tests on ten faces, ionisation energies were on average 0.4 eV off in HSE06 and 0.8 in r²SCAN, and up to 1.1 and 1.7 too low (MgO), and seven faces' affinities 0.3 and 0.4 eV off on average, and up to 0.9 and 1.2; the surface energy is untested."}, "notes": ["The band edges are the crystal's own, and leave out the face's states in the gap.", "The cut isn't flat, but goes round some atoms.", "The cut breaks 7.8 Ba–O (2.91 Å) and 7.8 Li–O (1.88 Å) bonds per nm², for the two new faces together.", "The slab is bare and stoichiometric. A learned potential (PET-OMat) chose its cut and starting positions, from which r²SCAN relaxed it, with its middle held. A reconstruction may have been missed.", "The remaining notes are on the crystal's structure and ground state.", "The gap in r²SCAN is typically 20 to 30% too narrow, by our tests."], "structure": {"cell": {"a": 9.433, "c": 18.661}, "sites": [["Na", "6c", 0, 0, 0.1684], ["Li", "18f", 0.0456, 0.2737, 0.0534], ["Ba", "6c", 0, 0, 0.3512], ["B", "18f", 0.0135, 0.6082, 0.4178], ["B", "18f", 0.0229, 0.4949, 0.1617], ["O", "18f", 0.0154, 0.5135, 0.3647], ["O", "18f", 0.0198, 0.7958, 0.5371], ["O", "18f", 0.0368, 0.7976, 0.1193], ["O", "18f", 0.0785, 0.4913, 0.8952]], "relaxed_in": "r²SCAN", "starting_structure": "a calculated one from the Materials Project", "slab": {"atoms": 138, "thickness_A": 18.7, "surface_cell": {"a": 9.43, "b": 9.43, "gamma": 120.0}}}, "values": {"surface_energy_J_per_m2": 0.61, "ionisation_energy_eV": 4.97, "electron_affinity_eV": -1.0, "ionisation_energy_hse06_eV": 5.82, "electron_affinity_hse06_eV": -1.35, "filled_surface_states_above_valence_top_eV": 0.11, "tensile_surface_stress_averaged_over_directions_N_per_m": 0.2, "outer_atoms_move_out_from_slab_middle_A": {"Ba": -0.49}}, "ground_state": {"method": "r²SCAN", "program": "dft", "energy_above_hull_meV_per_atom": 0, "magnetic_order": "none"}, "notes_on_the_results": {"notes": ["The slab's lowest empty level lies 1.3 eV below the crystal's conduction band. It isn't counted as a state of the face, since it is bound by under 0.7 eV, if at all, and so probably spreads into the vacuum."]}, "run_times": {"this_property": ["The learned potential PET-OMat, first guess at the structure, which DFT may not use (46 atoms): 11 s on 4 vCPUs (Intel Xeon).", "The learned potential PET-OMat, screening and relaxations of candidate slabs, 4 runs: from 5.5 min (at most 128 atoms, 1 face) to 36 min (at most 200 atoms, 10 faces) on 16 vCPUs (AMD EPYC), summing to 57 min.", "r²SCAN relaxation in a fixed cell, 7 runs (4 k-points, cell with vacuum): from 21 s (92 atoms, 6 steps) to 52 s (138 atoms, 7 steps) on 16 vCPUs (AMD EPYC), summing to 4.5 min.", "r²SCAN single point, 13 runs: from 10 s (46 atoms, 36 k-points) to 47 s (138 atoms, 9 k-points, cell with vacuum) on 16 vCPUs, summing to 5.3 min.", "r²SCAN single point with band energies, 3 runs (138 atoms, 9 k-points, cell with vacuum): from 56 s (bands at 6 k-points) to 1.9 min (bands at 20 k-points) on 16 vCPUs (AMD EPYC), summing to 4.3 min.", "r²SCAN single point with band energies, 2 runs (46 atoms, bands at 1 k-point): 12 s (16 k-points) and 13 s (3×3×3 k-mesh) on 4 vCPUs (AMD EPYC).", "HSE06 single point, 4 runs: from 21 s (46 atoms, 16 k-points) to 91 s (92 atoms, 4 k-points, cell with vacuum) on 16 vCPUs, summing to 4.2 min.", "Together these used 20 vCPU-hours.", "These runs were for 4 cuts of its faces together."]}}